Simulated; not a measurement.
{"formula": "HAsO3", "space_group": "P2_1/c", "property": "refractive index and optical absorption", "method": {"name": "r²SCAN+rVV10 by independent particles, moved to HSE06's gap, without excitons, local fields, phonons or spin–orbit coupling", "program": "dft", "known_error": "In our tests on 54 crystals with direct gaps over 1.2 eV, it missed the refractive index measured below the gap by 3% on average, while Abbe numbers were about a quarter too high, and absorption near the edge was often only half the measured."}, "notes": ["Local fields would lower the index and the absorption most for light polarised perpendicular to its chains.", "The remaining notes are on the crystal's structure and ground state.", "The gap in r²SCAN+rVV10 is typically 20 to 30% too narrow, by our tests."], "structure": {"cell": {"a": 6.104, "b": 8.129, "c": 5.019, "beta": 111.29}, "sites": [["H", "4e", 0.1501, 0.0736, 0.2473], ["As", "4e", 0.2553, 0.6881, 0.9087], ["O", "4e", 0.0592, 0.6974, 0.5177], ["O", "4e", 0.2437, 0.0213, 0.4306], ["O", "4e", 0.4455, 0.7044, 0.2854]], "relaxed_in": "r²SCAN+rVV10", "starting_structure": "a calculated one from the Alexandria database"}, "values": {"refractive_index_at_long_wavelengths": 1.67, "electronic_permittivity": 2.8, "refractive_index_at_589_nm": 1.69, "refractive_index_at_589_nm_by_polarisation": {"at 10° from a": 1.65, "along b": 1.69, "nearly perpendicular to the ab plane": 1.74}, "birefringence_at_long_wavelengths": 0.093, "birefringence_at_589_nm": 0.096, "abbe_number": 56, "onset_of_direct_absorption_at_1_per_μm_eV": 5.9, "onset_above_band_gap_eV": 0.15, "onset_of_direct_absorption_at_10_per_μm_eV": 6.76, "direct_absorption_at_589_nm_per_μm": 0, "efficiency_of_an_ideal_solar_cell_0.5_μm_thick_by_direct_absorption_percent": 0.0}, "ground_state": {"method": "r²SCAN+rVV10", "program": "dft", "energy_above_hull_meV_per_atom": 35, "magnetic_order": "none"}, "notes_on_the_results": {"notes": ["Every transition is moved up by 1.32 eV, which makes the least direct gap 5.85 eV, as in HSE06. The band gap in HSE06 is 5.76 eV, and without phonons nothing is absorbed between the two.", "The transition across r²SCAN+rVV10's least direct gap, at Γ, is allowed: its Kane energy 2|p|²/m is 1.51 eV, as a mean over polarisations. That is summed over the 2 transitions within about 0.03 eV of the lowest.", "Some polarisation reaches 1 per μm at 5.85 eV, and at 6.59 eV all of them do, a spread of 0.74 eV. The first polarisation lies at 37° from a and the last at 15° from c, 89° apart.", "Up to 13 eV, the mean ε₂, smoothed by 0.1 eV, has peaks of 1.7 at 8.5 eV and 4.0 at 11.9 eV.", "The onsets share the error of HSE06's gap. In our tests on crystals other than halides to which it gave 4 to 6 eV, HSE06 missed 14 measured band gaps by 0.4 eV on average, nearly always too narrow, and 28 edges of absorption by as much, either way."]}, "run_times": {"this_property": ["HSE06 single point with band energies (20 atoms, 24 k-points, bands at 6 k-points): 11 s on 16 vCPUs (AMD EPYC 9R45).", "r²SCAN+rVV10 single point with independent-particle optics (20 atoms, 72 k-points, 36-point k-mesh for the optics, 122 bands, k·p interpolation between the k-points): 90 s on 4 vCPUs (Intel Xeon).", "r²SCAN+rVV10 single point with independent-particle optics (20 atoms, 72 k-points, 1 k-point for the optics, 36 empty bands): 57 s on 4 vCPUs (Intel Xeon).", "Together these used 13 vCPU-minutes."]}}